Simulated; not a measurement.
{"formula": "SrBi2Ta2O9", "space_group": "Cmc2_1", "property": "Bader charges", "method": {"name": "r²SCAN, with Bader's analysis of the density", "program": "our DFT code", "known_error": "In our tests on over 100 crystals, our DFT code's and VASP's mean charges of an element differed by 0.01 e in the median, and by about 0.3 e at most, in perchlorates, where our DFT code's match a calculation with all the electrons."}, "notes": ["Sites are numbered by element in the order of the structure's list, and are given only where an element's atoms differ by 0.05 e or more.", "A Bader charge is not an oxidation state: in a salt it's usually smaller, and in an alloy it also counts how the atoms share the space.", "Our own script averages the atoms' charges, and gives any maximum of the density on a bond between two like atoms of a non-metal or metalloid to those atoms.", "The values leave out spin–orbit coupling."], "structure": {"cell": {"a": 25.135, "b": 5.552, "c": 5.558}, "sites": [["Sr", "4a", 0, 0.2479, 0], ["Bi", "8b", 0.1999, 0.2819, 0.0868], ["Ta", "8b", 0.0833, 0.2521, 0.497], ["O", "4a", 0, 0.2068, 0.4828], ["O", "8b", 0.0675, 0.491, 0.7453], ["O", "8b", 0.0836, 0.0133, 0.2252], ["O", "8b", 0.1567, 0.3169, 0.4772], ["O", "8b", 0.2502, 0.0203, 0.2955]], "relaxed_in": "r²SCAN", "starting_structure": "a measured one from the Crystallography Open Database"}, "values": {"mean_charges_e": {"Sr": 1.63, "Bi": 1.98, "Ta": 3.02, "O": -1.29}, "charges_of_unlike_sites_e": {"O1": -1.39, "O2": -1.33, "O3": -1.31, "O4": -1.25, "O5": -1.23}, "mean_basin_volumes_Å3": {"Sr": 15.1, "Bi": 19.6, "Ta": 9.0, "O": 13.5}}, "ground_state": {"method": "r²SCAN", "program": "our DFT code", "energy_above_hull_meV_per_atom": 0, "magnetic_order": "none"}, "notes_on_the_results": {"notes": ["The remaining notes are on the crystal's structure and ground state.", "Without spin–orbit coupling, a wide gap in r²SCAN of an oxide of Bi is typically within about 10% of the measured edge of absorption."]}, "run_times": {"this_property": ["Our DFT code, r²SCAN single point with Bader charges (28 atoms, 100 k-points): 13 s on 16 vCPUs (AMD EPYC)."]}}